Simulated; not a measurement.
{"formula": "ScRhGa", "space_group": "P-62m", "property": "optical response and colour of a metal", "method": {"name": "r²SCAN", "program": "dft", "known_error": "In our tests on 21 metals, its reflectance near 633 nm missed the measured one by 4 percentage points in the median, but by 19 to 28 in copper, TiN and AuAl₂, and in an earlier test by 38 in VN."}, "notes": ["The spectrum is that of independent particles, without local fields or spin–orbit coupling. The free electrons' damping isn't calculated, but taken as 0.1 eV. The transitions between bands are smeared by 0.1 eV, and their lifetimes, which would smooth peaks and dips, are left out.", "A reflectance is a flat surface's at normal incidence, and the colour is that of its mirror reflection in daylight. They and ε are means over polarisations. The film is free-standing and has that mean ε, and the sunlight is AM1.5G. The sphere is far smaller than the wavelength, and a value for a range is a mean over photon energy. The dip is the lowest clear local minimum from 390 to 750 nm, and its place is only rough.", "The lowest plasmon is taken as the first energy at which ε₁ rises through zero with an ε₂ under 2, or under 5 if that zero is sharp. The strongest peak of energy loss can lie far higher. Over 8 eV ε₁ often grazes zero, so the plasmon can be many eV wide, and another zero could have counted. Its energy hasn't been tested against measurement."], "caution": "The crystal's structure or ground state is in some doubt; see the notes after the results.", "values": {"unscreened_plasma_energy_of_free_electrons_eV": 3.31, "least_unscreened_plasma_energy_over_polarisations_eV": 2.87, "polarisation_of_plasmon_and_onset": "along c", "lowest_plasmon_eV": 14.49, "interband_onset_eV": null, "reflectance_percent": {"450 nm": 54, "550 nm": 48, "633 nm": 42, "650 nm": 44}, "permittivity_at_633_nm": {"ε1": 2.0, "ε2": 12}, "dip_in_reflectance": {"wavelength_nm": 610, "reflectance_percent": 41}, "interband_ε2": {"0.5 eV": 111, "0.75 eV": 82, "1 eV": 40, "1.25 eV": 25, "1.5 eV": 18, "2 eV": 12, "3 eV": 16, "5 eV": 8.3}, "colour_CIELAB": {"L*": 74, "a*": -4, "b*": -6, "C*": 8}, "sunlight_absorbed_by_an_opaque_piece_percent": 40, "daylight_through_a_10_nm_film_percent": 27, "width_of_hyperbolic_range_eV": 0.0, "absorption_of_a_small_sphere_in_water_um2_per_um3": {"400 to 700 nm": 14, "700 to 1350 nm": 6.3}, "mean_interband_ε2_from_800_to_2500_nm": 52}, "structure": {"cell": {"a": 7.005, "c": 3.549}, "sites": [["Sc", "3f", 0.4026, 0, 0], ["Rh", "1a", 0, 0, 0], ["Rh", "2d", "1/3", "2/3", 0.5], ["Ga", "3g", 0.7372, 0, 0.5]], "relaxed_in": "r²SCAN", "starting_structure": "a calculated one from the Alexandria database"}, "ground_state": {"method": "r²SCAN", "program": "dft", "energy_above_hull_meV_per_atom": 41, "magnetic_order": "none"}, "notes_on_the_results": {"notes": ["The free electrons' plasma energy is 3.31 eV (2.9 across c and 4.0 along c). The plasmon is given for light polarised along c, where the crystal conducts best. That polarisation's ε₁ first rises through zero at 0.46 eV, but with an ε₂ of 91 that is too damped to count as a plasmon. The lowest zero that is sharp, or has little loss, is the plasmon at 14.49 eV.", "Up to 8 eV, the mean ε₂ of the transitions between bands has a local peak of 20 at 2.6 eV. For light polarised along c, the ε₂ of the transitions between bands is already over 1 at 0.3 eV, the lowest energy that is looked at, so no onset is given. A clear window, in which it stays under 1 just above the plasmon, is looked for only where the plasmon lies under 5 eV.", "At 633 nm, depending on the polarisation, it reflects 40% across c and 45% along c, a contrast of 5 points.", "Between 0.5 and 5 eV, a small sphere of it in water absorbs with its most prominent peak at 1.88 eV, where its cross-section for each volume is 16 μm² per μm³ and ε is 0.37 + 11i for the polarisation that absorbs most. By 5 eV that cross-section has risen further, to 65. The sphere's plasmon needs ε₁ near −3.5 and a small ε₂.", "From 2.66 eV to 2.94 eV, ε₁ is negative for one polarisation and positive for another, and that is the widest of several such stretches. But to count as hyperbolic it has to be larger in size than ε₂ in both, and no such range is 0.05 eV wide. Within that stretch it comes nearest at 2.70 eV, where ε is −1.5 + 21i across c and 1.3 + 17i along c.", "The remaining notes are on the crystal's structure and ground state.", "Another structure of this formula, one built by analogy with a form of YRhGa, in space group Pnma, lies 22 meV per atom below the crystal."]}, "run_times": {"this_property": ["r²SCAN single point with independent-particle optics (9 atoms, 432 k-points, 140 bands, k·p interpolation between the k-points): 72 s on 4 vCPUs (AMD EPYC)."]}}